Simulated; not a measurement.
{"formula": "SrCaMgCl6", "space_group": "P-31c", "property": "effective masses", "method": {"name": "r²SCAN+rVV10 without spin–orbit coupling or phonons, as the bare bands' conductivity masses, averaged over each edge's carriers at 300 K", "program": "The DFT code and BoltzTraP2 26.3.1", "known_error": "We have no test on bands as narrow as its holes', whose masses depend strongly on the functional, and whose real carriers often hop as small polarons, while in our tests the electrons' masses of 12 semiconductors were 8% off HSE06's."}, "notes": ["A carrier's mass is the harmonic mean over directions.", "The distance to the next band is the least at one k-point, among the states within 0.1 eV of the edge.", "The remaining notes are on the crystal's structure and ground state.", "The gap of a halide in r²SCAN+rVV10 is typically 25 to 35% too narrow, by our tests."], "structure": {"cell": {"a": 6.729, "c": 12.299}, "sites": [["Sr", "2b", 0, 0, 0], ["Ca", "2c", "1/3", "2/3", 0.25], ["Mg", "2d", "2/3", "1/3", 0.25], ["Cl", "12i", 0.0237, 0.3675, 0.6324]], "relaxed_in": "r²SCAN+rVV10", "starting_structure": "a calculated one from the Alexandria database"}, "values": {"electron_mass_mₑ": 0.43, "electron_masses_by_direction_mₑ": {"in the ab plane": 0.41, "along c": 0.48}, "electron_density_of_states_mass_mₑ": 0.43, "effective_density_of_conduction_states_at_300_K_per_cm3": 7e+18, "conduction_bottom_at": "Γ", "distance_to_the_next_conduction_band_eV": 0.5, "hole_mass_mₑ": 3.7, "hole_masses_by_direction_mₑ": {"in the ab plane": 18, "along c": 1.4}, "hole_density_of_states_mass_mₑ": 8.1, "effective_density_of_valence_states_at_300_K_per_cm3": 5.8e+20, "valence_top_at": "Γ", "distance_to_the_next_valence_band_eV": 0.0}, "ground_state": {"method": "r²SCAN+rVV10", "program": "dft", "energy_above_hull_meV_per_atom": 30, "magnetic_order": "none"}, "run_times": {"this_property": ["r²SCAN+rVV10 single point with band energies, 5 runs (18 atoms, 32 k-points): from 7 s (bands at 24 k-points) to 32 s (bands at 320 k-points) on 16 vCPUs (Intel Xeon), summing to 93 s.", "BoltzTraP2, band interpolation and Boltzmann transport (18 atoms, 12 bands, 386 irreducible k-points): 6 s on 4 vCPUs (Intel Xeon).", "Together these used 25 vCPU-minutes."]}}